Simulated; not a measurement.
{"material": "amorphous B₀.₉La₀.₁O₁.₅ on GaN", "family": "amorphous insulators on GaN and silicon carbide", "design": {"channel": "GaN", "host": "B", "guest": "La", "share": 0.1, "nitrogen": 0}, "what": "one periodic stack of amorphous B₀.₉La₀.₁O₁.₅ and GaN(0001), with two interfaces", "formula": "Ga120La5B47H18N120O87", "method": "Quenched from the melt with the learned potential PET-MAD, and partly relaxed in r²SCAN with the channel's inner planes held. The barriers use this stack's line-up, HSE06 edges for the channel, and dielectric-dependent PBE0 edges for the vibrating glass. The channel is two mirrored halves, whose backs are capped with hydrogen and face each other across a gap.", "check_against_measurements": {"summary": "Barriers for holes were compared with 18 photoemission values from three groups, mostly of simple oxides on GaN. A change of insulator within one group's values was 0.63 eV off, against 1.03 eV for predicting no change, but among the metal oxides alone it was hardly better than predicting no change. Barriers for electrons failed the same check (1.6 eV off, no better than no change), and oxynitrides, the interface's own dipole and the other properties are unchecked.", "properties": {"barrier for holes": {"bar": "missed, with an error in a change of 0.63 eV, where 0.5 was allowed and predicting no change gives 1.03", "least_change_taken_as_resolved": "0.65 eV"}}, "failed": {"barrier for electrons": "an error in a change of 1.63 eV, against a bar of 0.50 and 1.60 for predicting no change"}}, "known_limit": "Against 12 measured cases on GaN and SiC, ten of this method's conduction edges were within about 0.8 eV, as often high as low. MgO's was about 3 eV too low, and that of an oxide of Al and Ti 1.5 eV too high. So a change in the barrier for electrons between insulators was no better than predicting none.", "caveats": ["By our own rule, a cell is partly crystallised if its cations' strongest Bragg peak is over half a perfect crystal's. Glassy ones have 0.15 to 0.4 of it, and some lie between.", "The hybrid's gaps of these glasses can miss those of real films by about 2 eV either way. Silica's is 9.9 eV against a measured 8.9 (Afanas'ev and Stesmans, 2000), and MgO's barriers on GaN are 2.3 eV for holes and 0.1 for electrons, against a measured 1.2 and 2.8 (Supardan and colleagues, 2019)."], "quench_ps": 13.8, "partly_crystallised": false, "strongest_bragg_peak_of_the_cations": 0.145, "barriers_ev": {"electrons": 3.383, "holes": 2.175}, "r2scan_gap_at_one_k_point_ev": 2.39, "largest_force_left_ev_angstrom": 0.615, "structure_from_learned_potential": {"lattice_angstrom": [[9.567, 5.524, 0.0], [-9.567, 5.524, 0.0], [0.0, 0.0, 46.715]], "sites_fractional": [["Ga", 0.0032, 0.5026, 0.6022], ["Ga", 0.1624, 0.8379, 0.5996], ["Ga", 0.9856, 0.9841, 0.6021], ["Ga", 0.1635, 0.332, 0.5945], ["Ga", 0.3312, 0.6683, 0.5978], ["Ga", 0.3322, 0.1668, 0.6015], ["Ga", 0.4957, 0.4982, 0.5981], ["Ga", 0.6507, 0.8302, 0.6036], ["Ga", 0.4981, 0.01, 0.6006], ["Ga", 0.6666, 0.3347, 0.5989], ["Ga", 0.8214, 0.6551, 0.602], ["Ga", 0.8272, 0.1658, 0.6019], ["N", 0.1636, 0.6699, 0.5871], ["N", 0.3291, 0.0019, 0.5859], ["N", 0.1583, 0.1591, 0.5896], ["N", 0.327, 0.4983, 0.5846], ["N", 0.4971, 0.8413, 0.5866], ["N", 0.498, 0.3333, 0.5854], ["N", 0.6624, 0.6704, 0.5876], ["N", 0.8247, 0.9953, 0.5894], ["N", 0.6673, 0.1697, 0.5856], ["N", 0.8355, 0.4982, 0.5872], ["N", 0.9875, 0.8226, 0.5864], ["N", 0.9963, 0.3315, 0.5873], ["Ga", 0.1656, 0.6672, 0.5452], ["Ga", 0.3334, 0.0001, 0.5448], ["Ga", 0.166, 0.1638, 0.5452], ["Ga", 0.3336, 0.5007, 0.5434], ["Ga", 0.5012, 0.8357, 0.5451], ["Ga", 0.4999, 0.333, 0.5445], ["Ga", 0.6674, 0.6686, 0.5456], ["Ga", 0.8316, 0.9989, 0.5464], ["Ga", 0.6666, 0.1669, 0.5447], ["Ga", 0.8339, 0.5002, 0.5453], ["Ga", 0.998, 0.8313, 0.5451], ["Ga", 0.9975, 0.333, 0.5448], ["N", 0.0, 0.5, 0.5313], ["N", 0.1667, 0.8333, 0.5313], ["N", 0.0, 0.0, 0.5313], ["N", 0.1667, 0.3333, 0.5313], ["N", 0.3333, 0.6667, 0.5313], ["N", 0.3333, 0.1667, 0.5313], ["N", 0.5, 0.5, 0.5313], ["N", 0.6667, 0.8333, 0.5313], ["N", 0.5, 0.0, 0.5313], ["N", 0.6667, 0.3333, 0.5313], ["N", 0.8333, 0.6667, 0.5313], ["N", 0.8333, 0.1667, 0.5313], ["Ga", 0.0, 0.5, 0.4894], ["Ga", 0.1667, 0.8333, 0.4894], ["Ga", 0.0, 0.0, 0.4894], ["Ga", 0.1667, 0.3333, 0.4894], ["Ga", 0.3333, 0.6667, 0.4894], ["Ga", 0.3333, 0.1667, 0.4894], ["Ga", 0.5, 0.5, 0.4894], ["Ga", 0.6667, 0.8333, 0.4894], ["Ga", 0.5, 0.0, 0.4894], ["Ga", 0.6667, 0.3333, 0.4894], ["Ga", 0.8333, 0.6667, 0.4894], ["Ga", 0.8333, 0.1667, 0.4894], ["N", 0.1667, 0.6667, 0.4757], ["N", 0.3333, 1.0, 0.4757], ["N", 0.1667, 0.1667, 0.4757], ["N", 0.3333, 0.5, 0.4757], ["N", 0.5, 0.8333, 0.4757], ["N", 0.5, 0.3333, 0.4757], ["N", 0.6667, 0.6667, 0.4757], ["N", 0.8333, 1.0, 0.4757], ["N", 0.6667, 0.1667, 0.4757], ["N", 0.8333, 0.5, 0.4757], ["N", 0.0, 0.8333, 0.4757], ["N", 1.0, 0.3333, 0.4757], ["Ga", 0.1667, 0.6667, 0.4338], ["Ga", 0.3333, 1.0, 0.4338], ["Ga", 0.1667, 0.1667, 0.4338], ["Ga", 0.3333, 0.5, 0.4338], ["Ga", 0.5, 0.8333, 0.4338], ["Ga", 0.5, 0.3333, 0.4338], ["Ga", 0.6667, 0.6667, 0.4338], ["Ga", 0.8333, 1.0, 0.4338], ["Ga", 0.6667, 0.1667, 0.4338], ["Ga", 0.8333, 0.5, 0.4338], ["Ga", 0.0, 0.8333, 0.4338], ["Ga", 1.0, 0.3333, 0.4338], ["N", 0.0, 0.5, 0.4201], ["N", 0.1667, 0.8333, 0.4201], ["N", 0.0, 0.0, 0.4201], ["N", 0.1667, 0.3333, 0.4201], ["N", 0.3333, 0.6667, 0.4201], ["N", 0.3333, 0.1667, 0.4201], ["N", 0.5, 0.5, 0.4201], ["N", 0.6667, 0.8333, 0.4201], ["N", 0.5, 0.0, 0.4201], ["N", 0.6667, 0.3333, 0.4201], ["N", 0.8333, 0.6667, 0.4201], ["N", 0.8333, 0.1667, 0.4201], ["Ga", 0.0, 0.5, 0.3782], ["Ga", 0.1667, 0.8333, 0.3782], ["Ga", 0.0, 0.0, 0.3782], ["Ga", 0.1667, 0.3333, 0.3782], ["Ga", 0.3333, 0.6667, 0.3782], ["Ga", 0.3333, 0.1667, 0.3782], ["Ga", 0.5, 0.5, 0.3782], ["Ga", 0.6667, 0.8333, 0.3782], ["Ga", 0.5, 0.0, 0.3782], ["Ga", 0.6667, 0.3333, 0.3782], ["Ga", 0.8333, 0.6667, 0.3782], ["Ga", 0.8333, 0.1667, 0.3782], ["N", 0.1667, 0.6667, 0.3645], ["N", 0.3333, 1.0, 0.3645], ["N", 0.1667, 0.1667, 0.3645], ["N", 0.3333, 0.5, 0.3645], ["N", 0.5, 0.8333, 0.3645], ["N", 0.5, 0.3333, 0.3645], ["N", 0.6667, 0.6667, 0.3645], ["N", 0.8333, 1.0, 0.3645], ["N", 0.6667, 0.1667, 0.3645], ["N", 0.8333, 0.5, 0.3645], ["N", 0.0, 0.8333, 0.3645], ["N", 1.0, 0.3333, 0.3645], ["H", 0.3333, 1.0, 0.3427], ["H", 0.1667, 0.1667, 0.3427], ["H", 0.3333, 0.5, 0.3427], ["H", 0.5, 0.8333, 0.3427], ["H", 0.6667, 0.6667, 0.3427], ["H", 0.6667, 0.1667, 0.3427], ["H", 0.8333, 0.5, 0.3427], ["H", 0.0, 0.8333, 0.3427], ["H", 1.0, 0.3333, 0.3427], ["Ga", 0.0018, 0.4996, 0.0039], ["Ga", 0.1655, 0.8283, 0.0002], ["Ga", 0.9994, 0.9911, 0.9992], ["Ga", 0.1727, 0.3335, 0.9989], ["Ga", 0.3315, 0.6678, 0.9998], ["Ga", 0.3413, 0.1626, 0.9962], ["Ga", 0.4953, 0.4999, 0.9993], ["Ga", 0.6605, 0.8281, 0.001], ["Ga", 0.4962, 0.9967, 0.0009], ["Ga", 0.6673, 0.3353, 0.0013], ["Ga", 0.8278, 0.6602, 0.9989], ["Ga", 0.833, 0.1697, 0.0023], ["N", 0.1656, 0.6641, 0.0155], ["N", 0.3297, 0.9967, 0.0139], ["N", 0.1696, 0.1612, 0.0108], ["N", 0.332, 0.5023, 0.0144], ["N", 0.4977, 0.8329, 0.0144], ["N", 0.4995, 0.3331, 0.0127], ["N", 0.664, 0.664, 0.0139], ["N", 0.8321, 0.9991, 0.0124], ["N", 0.6653, 0.1671, 0.0142], ["N", 0.8334, 0.4984, 0.015], ["N", 0.9963, 0.8246, 0.0137], ["N", 0.0034, 0.3303, 0.0138], ["Ga", 0.1675, 0.6673, 0.0563], ["Ga", 0.3325, 0.0, 0.0553], ["Ga", 0.1678, 0.1657, 0.0541], ["Ga", 0.3334, 0.5009, 0.0554], ["Ga", 0.4992, 0.8329, 0.0558], ["Ga", 0.4991, 0.3331, 0.0549], ["Ga", 0.6662, 0.6657, 0.0553], ["Ga", 0.8333, 0.9993, 0.0552], ["Ga", 0.666, 0.1668, 0.056], ["Ga", 0.833, 0.5005, 0.0562], ["Ga", 0.9995, 0.8314, 0.0552], ["Ga", 0.0015, 0.3329, 0.0559], ["N", 0.0, 0.5, 0.0693], ["N", 0.1667, 0.8333, 0.0693], ["N", 0.0, 0.0, 0.0693], ["N", 0.1667, 0.3333, 0.0693], ["N", 0.3333, 0.6667, 0.0693], ["N", 0.3333, 0.1667, 0.0693], ["N", 0.5, 0.5, 0.0693], ["N", 0.6667, 0.8333, 0.0693], ["N", 0.5, 0.0, 0.0693], ["N", 0.6667, 0.3333, 0.0693], ["N", 0.8333, 0.6667, 0.0693], ["N", 0.8333, 0.1667, 0.0693], ["Ga", 0.0, 0.5, 0.1112], ["Ga", 0.1667, 0.8333, 0.1112], ["Ga", 0.0, 0.0, 0.1112], ["Ga", 0.1667, 0.3333, 0.1112], ["Ga", 0.3333, 0.6667, 0.1112], ["Ga", 0.3333, 0.1667, 0.1112], ["Ga", 0.5, 0.5, 0.1112], ["Ga", 0.6667, 0.8333, 0.1112], ["Ga", 0.5, 0.0, 0.1112], ["Ga", 0.6667, 0.3333, 0.1112], ["Ga", 0.8333, 0.6667, 0.1112], ["Ga", 0.8333, 0.1667, 0.1112], ["N", 0.1667, 0.6667, 0.1249], ["N", 0.3333, 1.0, 0.1249], ["N", 0.1667, 0.1667, 0.1249], ["N", 0.3333, 0.5, 0.1249], ["N", 0.5, 0.8333, 0.1249], ["N", 0.5, 0.3333, 0.1249], ["N", 0.6667, 0.6667, 0.1249], ["N", 0.8333, 1.0, 0.1249], ["N", 0.6667, 0.1667, 0.1249], ["N", 0.8333, 0.5, 0.1249], ["N", 0.0, 0.8333, 0.1249], ["N", 1.0, 0.3333, 0.1249], ["Ga", 0.1667, 0.6667, 0.1668], ["Ga", 0.3333, 1.0, 0.1668], ["Ga", 0.1667, 0.1667, 0.1668], ["Ga", 0.3333, 0.5, 0.1668], ["Ga", 0.5, 0.8333, 0.1668], ["Ga", 0.5, 0.3333, 0.1668], ["Ga", 0.6667, 0.6667, 0.1668], ["Ga", 0.8333, 1.0, 0.1668], ["Ga", 0.6667, 0.1667, 0.1668], ["Ga", 0.8333, 0.5, 0.1668], ["Ga", 0.0, 0.8333, 0.1668], ["Ga", 1.0, 0.3333, 0.1668], ["N", 0.0, 0.5, 0.1805], ["N", 0.1667, 0.8333, 0.1805], ["N", 0.0, 0.0, 0.1805], ["N", 0.1667, 0.3333, 0.1805], ["N", 0.3333, 0.6667, 0.1805], ["N", 0.3333, 0.1667, 0.1805], ["N", 0.5, 0.5, 0.1805], ["N", 0.6667, 0.8333, 0.1805], ["N", 0.5, 0.0, 0.1805], ["N", 0.6667, 0.3333, 0.1805], ["N", 0.8333, 0.6667, 0.1805], ["N", 0.8333, 0.1667, 0.1805], ["Ga", 0.0, 0.5, 0.2224], ["Ga", 0.1667, 0.8333, 0.2224], ["Ga", 0.0, 0.0, 0.2224], ["Ga", 0.1667, 0.3333, 0.2224], ["Ga", 0.3333, 0.6667, 0.2224], ["Ga", 0.3333, 0.1667, 0.2224], ["Ga", 0.5, 0.5, 0.2224], ["Ga", 0.6667, 0.8333, 0.2224], ["Ga", 0.5, 0.0, 0.2224], ["Ga", 0.6667, 0.3333, 0.2224], ["Ga", 0.8333, 0.6667, 0.2224], ["Ga", 0.8333, 0.1667, 0.2224], ["N", 0.1667, 0.6667, 0.2361], ["N", 0.3333, 1.0, 0.2361], ["N", 0.1667, 0.1667, 0.2361], ["N", 0.3333, 0.5, 0.2361], ["N", 0.5, 0.8333, 0.2361], ["N", 0.5, 0.3333, 0.2361], ["N", 0.6667, 0.6667, 0.2361], ["N", 0.8333, 1.0, 0.2361], ["N", 0.6667, 0.1667, 0.2361], ["N", 0.8333, 0.5, 0.2361], ["N", 0.0, 0.8333, 0.2361], ["N", 1.0, 0.3333, 0.2361], ["H", 0.3333, 1.0, 0.2579], ["H", 0.1667, 0.1667, 0.2579], ["H", 0.3333, 0.5, 0.2579], ["H", 0.5, 0.8333, 0.2579], ["H", 0.6667, 0.6667, 0.2579], ["H", 0.6667, 0.1667, 0.2579], ["H", 0.8333, 0.5, 0.2579], ["H", 0.0, 0.8333, 0.2579], ["H", 1.0, 0.3333, 0.2579], ["O", 0.7772, 0.8408, 0.9268], ["O", 0.5801, 0.4686, 0.6735], ["B", 0.3273, 0.4395, 0.9489], ["O", 0.8559, 0.6521, 0.8782], ["B", 0.7392, 0.9859, 0.7736], ["B", 0.697, 0.4679, 0.6579], ["O", 0.5434, 0.7071, 0.9146], ["O", 0.7685, 0.2478, 0.685], ["O", 0.8119, 0.2197, 0.9604], ["O", 0.1648, 0.796, 0.9618], ["B", 0.0972, 0.5434, 0.6644], ["B", 0.3995, 0.6126, 0.9094], ["B", 0.0665, 0.3256, 0.6898], ["O", 0.449, 0.4098, 0.7631], ["O", 0.663, 0.4717, 0.9187], ["B", 0.4929, 0.6779, 0.8357], ["O", 0.4645, 0.2686, 0.8651], ["B", 0.2002, 0.7047, 0.9513], ["B", 0.3361, 0.1515, 0.8628], ["B", 0.9093, 0.2296, 0.7722], ["O", 0.2265, 0.6559, 0.8457], ["B", 0.6367, 0.7742, 0.9369], ["O", 0.408, 0.1027, 0.8033], ["B", 0.7739, 0.3635, 0.6966], ["B", 0.2006, 0.9168, 0.8515], ["B", 0.7947, 0.149, 0.8701], ["O", 0.6618, 0.1324, 0.8791], ["B", 0.8406, 0.2122, 0.6658], ["O", 0.1399, 0.9572, 0.7256], ["O", 0.959, 0.912, 0.9626], ["O", 0.1834, 0.9227, 0.8219], ["O", 0.6393, 0.6959, 0.7862], ["B", 0.4724, 0.1015, 0.9482], ["B", 0.7077, 0.4911, 0.9456], ["O", 0.1174, 0.6222, 0.9271], ["O", 0.6522, 0.2215, 0.8108], ["O", 0.2126, 0.2159, 0.7969], ["O", 0.9518, 0.9146, 0.6403], ["B", 0.8273, 0.3538, 0.9516], ["O", 0.3175, 0.0174, 0.865], ["O", 0.7896, 0.471, 0.6796], ["O", 0.9639, 0.4693, 0.9641], ["O", 0.4198, 0.8199, 0.6753], ["B", 0.9647, 0.7073, 0.8597], ["O", 0.3472, 0.6572, 0.8874], ["O", 0.1995, 0.4088, 0.7767], ["B", 0.6706, 0.3526, 0.8021], ["B", 0.5616, 0.7372, 0.7689], ["B", 0.2842, 0.795, 0.6796], ["O", 0.1641, 0.6837, 0.6697], ["La", 0.7527, 0.7571, 0.6756], ["La", 0.7331, 0.782, 0.8752], ["O", 0.3285, 0.3755, 0.6731], ["O", 0.6085, 0.7951, 0.9632], ["B", 0.2221, 0.0351, 0.7477], ["B", 0.4575, 0.4429, 0.66], ["O", 0.351, 0.6756, 0.6357], ["B", 0.5294, 0.1002, 0.8104], ["O", 0.5371, 0.2717, 0.7408], ["B", 0.5041, 0.1956, 0.6411], ["O", 0.7955, 0.1615, 0.6396], ["O", 0.5199, 0.9754, 0.8171], ["O", 0.9425, 0.6563, 0.8317], ["O", 0.7718, 0.3767, 0.7261], ["B", 0.7584, 0.7085, 0.7738], ["O", 0.8674, 0.8229, 0.8325], ["O", 0.7078, 0.3649, 0.9598], ["O", 0.8365, 0.9457, 0.7626], ["O", 0.5066, 0.0162, 0.9623], ["O", 0.3851, 0.2033, 0.6394], ["B", 0.0566, 0.8923, 0.6518], ["O", 0.3249, 0.4869, 0.9211], ["O", 0.7717, 0.5964, 0.64], ["O", 0.465, 0.5049, 0.6351], ["O", 0.7738, 0.7261, 0.7441], ["O", 0.4522, 0.6324, 0.7543], ["O", 0.8806, 0.0628, 0.9504], ["O", 0.0424, 0.8668, 0.6811], ["O", 0.7635, 0.606, 0.9619], ["O", 0.5085, 0.0775, 0.6371], ["B", 0.4265, 0.5027, 0.7466], ["O", 0.211, 0.9685, 0.7731], ["O", 0.1531, 0.3038, 0.7077], ["B", 0.2517, 0.6158, 0.8199], ["O", 0.3975, 0.1587, 0.9585], ["O", 0.5955, 0.8728, 0.7659], ["O", 0.7013, 0.0548, 0.9215], ["O", 0.886, 0.2909, 0.866], ["O", 0.716, 0.396, 0.7747], ["O", 0.378, 0.6157, 0.817], ["O", 0.6365, 0.3303, 0.6396], ["B", 0.6788, 0.3487, 0.7473], ["La", 0.408, 0.3757, 0.8248], ["B", 0.1054, 0.4548, 0.7824], ["O", 0.4538, 0.4831, 0.9612], ["O", 0.7438, 0.9897, 0.8063], ["B", 0.8765, 0.9367, 0.9463], ["O", 0.0795, 0.313, 0.8385], ["O", 0.5789, 0.8204, 0.8381], ["O", 0.5996, 0.8163, 0.6442], ["B", 0.1522, 0.9026, 0.7005], ["O", 0.1129, 0.4676, 0.8776], ["O", 0.0019, 0.1835, 0.7809], ["B", 0.0017, 0.5088, 0.935], ["O", 0.5268, 0.5965, 0.8512], ["O", 0.8033, 0.9012, 0.7112], ["O", 0.0253, 0.4829, 0.6401], ["O", 0.6425, 0.4254, 0.8213], ["La", 0.7015, 0.3915, 0.8775], ["O", 0.7793, 0.1312, 0.7651], ["O", 0.1587, 0.8925, 0.6365], ["B", 0.4285, 0.285, 0.7499], ["B", 0.2283, 0.5918, 0.8714], ["B", 0.7933, 0.1095, 0.943], ["B", 0.0309, 0.3569, 0.8596], ["B", 0.4571, 0.7704, 0.6516], ["O", 0.2972, 0.1776, 0.7449], ["O", 0.8566, 0.6992, 0.7892], ["O", 0.155, 0.5743, 0.7984], ["B", 0.621, 0.101, 0.9075], ["O", 0.968, 0.3743, 0.7742], ["O", 0.8804, 0.4019, 0.9221], ["O", 0.961, 0.2171, 0.676], ["O", 0.8249, 0.0472, 0.8659], ["O", 0.0997, 0.4626, 0.6867], ["B", 0.1448, 0.2699, 0.7833], ["O", 0.199, 0.3533, 0.9605], ["O", 0.2283, 0.1671, 0.8529], ["La", 0.0058, 0.0753, 0.8276], ["O", 0.295, 0.6721, 0.9615], ["O", 0.3933, 0.467, 0.7188], ["O", 0.0938, 0.8177, 0.8674], ["B", 0.8857, 0.725, 0.8175], ["B", 0.2914, 0.38, 0.7005], ["B", 0.8081, 0.8655, 0.7383], ["O", 0.5279, 0.132, 0.9191], ["B", 0.2694, 0.9983, 0.7996], ["B", 0.6179, 0.9344, 0.8196], ["O", 0.2682, 0.8923, 0.6952]]}, "structure_after_r2scan": {"lattice_angstrom": [[9.567, 5.524, 0.0], [-9.567, 5.524, 0.0], [0.0, 0.0, 46.715]], "sites_fractional": [["Ga", 0.0092, 0.5067, 0.6021], ["Ga", 0.1695, 0.8463, 0.5998], ["Ga", 0.993, 0.991, 0.6025], ["Ga", 0.1823, 0.3425, 0.5989], ["Ga", 0.3373, 0.6735, 0.5986], ["Ga", 0.3389, 0.1726, 0.603], ["Ga", 0.4891, 0.4987, 0.5982], ["Ga", 0.6588, 0.834, 0.6036], ["Ga", 0.5051, 0.0163, 0.6007], ["Ga", 0.6731, 0.34, 0.598], ["Ga", 0.8258, 0.6599, 0.6009], ["Ga", 0.837, 0.1738, 0.603], ["N", 0.1704, 0.6771, 0.5879], ["N", 0.3373, 0.0095, 0.5862], ["N", 0.1659, 0.1646, 0.5902], ["N", 0.3312, 0.5083, 0.5831], ["N", 0.5038, 0.8467, 0.5875], ["N", 0.5034, 0.3376, 0.5857], ["N", 0.6607, 0.6687, 0.5881], ["N", 0.8307, 0.0006, 0.5898], ["N", 0.6759, 0.1752, 0.5859], ["N", 0.8419, 0.5033, 0.5869], ["N", 0.9924, 0.8281, 0.5866], ["N", 0.0088, 0.3373, 0.5885], ["Ga", 0.1667, 0.668, 0.5455], ["Ga", 0.3344, 0.0014, 0.5451], ["Ga", 0.1669, 0.1656, 0.5459], ["Ga", 0.3327, 0.5008, 0.5429], ["Ga", 0.5014, 0.8362, 0.5455], ["Ga", 0.5001, 0.3331, 0.5447], ["Ga", 0.6658, 0.6675, 0.5456], ["Ga", 0.8324, 1.0, 0.5465], ["Ga", 0.6678, 0.1674, 0.5449], ["Ga", 0.8349, 0.5004, 0.545], ["Ga", 0.9988, 0.8321, 0.5452], ["Ga", 0.0006, 0.3336, 0.5459], ["N", 0.0, 0.5, 0.5313], ["N", 0.1667, 0.8333, 0.5313], ["N", 0.0, 0.0, 0.5313], ["N", 0.1667, 0.3333, 0.5313], ["N", 0.3333, 0.6667, 0.5313], ["N", 0.3333, 0.1667, 0.5313], ["N", 0.5, 0.5, 0.5313], ["N", 0.6667, 0.8333, 0.5313], ["N", 0.5, 0.0, 0.5313], ["N", 0.6667, 0.3333, 0.5313], ["N", 0.8333, 0.6667, 0.5313], ["N", 0.8333, 0.1667, 0.5313], ["Ga", 0.0, 0.5, 0.4894], ["Ga", 0.1667, 0.8333, 0.4894], ["Ga", 0.0, 0.0, 0.4894], ["Ga", 0.1667, 0.3333, 0.4894], ["Ga", 0.3333, 0.6667, 0.4894], ["Ga", 0.3333, 0.1667, 0.4894], ["Ga", 0.5, 0.5, 0.4894], ["Ga", 0.6667, 0.8333, 0.4894], ["Ga", 0.5, 0.0, 0.4894], ["Ga", 0.6667, 0.3333, 0.4894], ["Ga", 0.8333, 0.6667, 0.4894], ["Ga", 0.8333, 0.1667, 0.4894], ["N", 0.1667, 0.6667, 0.4757], ["N", 0.3333, 1.0, 0.4757], ["N", 0.1667, 0.1667, 0.4757], ["N", 0.3333, 0.5, 0.4757], ["N", 0.5, 0.8333, 0.4757], ["N", 0.5, 0.3333, 0.4757], ["N", 0.6667, 0.6667, 0.4757], ["N", 0.8333, 1.0, 0.4757], ["N", 0.6667, 0.1667, 0.4757], ["N", 0.8333, 0.5, 0.4757], ["N", 0.0, 0.8333, 0.4757], ["N", 1.0, 0.3333, 0.4757], ["Ga", 0.1667, 0.6667, 0.4338], ["Ga", 0.3333, 1.0, 0.4338], ["Ga", 0.1667, 0.1667, 0.4338], ["Ga", 0.3333, 0.5, 0.4338], ["Ga", 0.5, 0.8333, 0.4338], ["Ga", 0.5, 0.3333, 0.4338], ["Ga", 0.6667, 0.6667, 0.4338], ["Ga", 0.8333, 1.0, 0.4338], ["Ga", 0.6667, 0.1667, 0.4338], ["Ga", 0.8333, 0.5, 0.4338], ["Ga", 0.0, 0.8333, 0.4338], ["Ga", 1.0, 0.3333, 0.4338], ["N", 0.0, 0.5, 0.4201], ["N", 0.1667, 0.8333, 0.4201], ["N", 0.0, 0.0, 0.4201], ["N", 0.1667, 0.3333, 0.4201], ["N", 0.3333, 0.6667, 0.4201], ["N", 0.3333, 0.1667, 0.4201], ["N", 0.5, 0.5, 0.4201], ["N", 0.6667, 0.8333, 0.4201], ["N", 0.5, 0.0, 0.4201], ["N", 0.6667, 0.3333, 0.4201], ["N", 0.8333, 0.6667, 0.4201], ["N", 0.8333, 0.1667, 0.4201], ["Ga", 0.0, 0.5, 0.3782], ["Ga", 0.1667, 0.8333, 0.3782], ["Ga", 0.0, 0.0, 0.3782], ["Ga", 0.1667, 0.3333, 0.3782], ["Ga", 0.3333, 0.6667, 0.3782], ["Ga", 0.3333, 0.1667, 0.3782], ["Ga", 0.5, 0.5, 0.3782], ["Ga", 0.6667, 0.8333, 0.3782], ["Ga", 0.5, 0.0, 0.3782], ["Ga", 0.6667, 0.3333, 0.3782], ["Ga", 0.8333, 0.6667, 0.3782], ["Ga", 0.8333, 0.1667, 0.3782], ["N", 0.1667, 0.6667, 0.3645], ["N", 0.3333, 1.0, 0.3645], ["N", 0.1667, 0.1667, 0.3645], ["N", 0.3333, 0.5, 0.3645], ["N", 0.5, 0.8333, 0.3645], ["N", 0.5, 0.3333, 0.3645], ["N", 0.6667, 0.6667, 0.3645], ["N", 0.8333, 1.0, 0.3645], ["N", 0.6667, 0.1667, 0.3645], ["N", 0.8333, 0.5, 0.3645], ["N", 0.0, 0.8333, 0.3645], ["N", 1.0, 0.3333, 0.3645], ["H", 0.3333, 1.0, 0.3427], ["H", 0.1667, 0.1667, 0.3427], ["H", 0.3333, 0.5, 0.3427], ["H", 0.5, 0.8333, 0.3427], ["H", 0.6667, 0.6667, 0.3427], ["H", 0.6667, 0.1667, 0.3427], ["H", 0.8333, 0.5, 0.3427], ["H", 0.0, 0.8333, 0.3427], ["H", 1.0, 0.3333, 0.3427], ["Ga", 0.003, 0.5009, 0.004], ["Ga", 0.1668, 0.8301, 0.0002], ["Ga", 0.0015, 0.9938, 0.9992], ["Ga", 0.1749, 0.3359, 0.9983], ["Ga", 0.3328, 0.6694, 0.9999], ["Ga", 0.3436, 0.1639, 0.9961], ["Ga", 0.4966, 0.5013, 0.9992], ["Ga", 0.6619, 0.8291, 0.0005], ["Ga", 0.4978, 0.9982, 0.0006], ["Ga", 0.6691, 0.3374, 0.0011], ["Ga", 0.8293, 0.6627, 0.9993], ["Ga", 0.8343, 0.1705, 0.0022], ["N", 0.1667, 0.6656, 0.0154], ["N", 0.3315, 0.998, 0.0139], ["N", 0.172, 0.1638, 0.0106], ["N", 0.3333, 0.5038, 0.0143], ["N", 0.4997, 0.8344, 0.0142], ["N", 0.5013, 0.3347, 0.0126], ["N", 0.6649, 0.6655, 0.0139], ["N", 0.8335, 0.0005, 0.0123], ["N", 0.6672, 0.1692, 0.014], ["N", 0.8349, 0.5001, 0.015], ["N", 0.9981, 0.8271, 0.0137], ["N", 0.005, 0.3315, 0.0135], ["Ga", 0.1676, 0.6675, 0.0563], ["Ga", 0.3327, 0.0002, 0.0553], ["Ga", 0.1683, 0.1663, 0.054], ["Ga", 0.3335, 0.501, 0.0554], ["Ga", 0.4994, 0.8332, 0.0556], ["Ga", 0.4994, 0.3334, 0.0548], ["Ga", 0.6661, 0.6659, 0.0554], ["Ga", 0.8332, 0.9993, 0.0552], ["Ga", 0.666, 0.167, 0.0559], ["Ga", 0.833, 0.5007, 0.0562], ["Ga", 0.9997, 0.8317, 0.0553], ["Ga", 0.0018, 0.333, 0.0558], ["N", 0.0, 0.5, 0.0693], ["N", 0.1667, 0.8333, 0.0693], ["N", 0.0, 0.0, 0.0693], ["N", 0.1667, 0.3333, 0.0693], ["N", 0.3333, 0.6667, 0.0693], ["N", 0.3333, 0.1667, 0.0693], ["N", 0.5, 0.5, 0.0693], ["N", 0.6667, 0.8333, 0.0693], ["N", 0.5, 0.0, 0.0693], ["N", 0.6667, 0.3333, 0.0693], ["N", 0.8333, 0.6667, 0.0693], ["N", 0.8333, 0.1667, 0.0693], ["Ga", 0.0, 0.5, 0.1112], ["Ga", 0.1667, 0.8333, 0.1112], ["Ga", 0.0, 0.0, 0.1112], ["Ga", 0.1667, 0.3333, 0.1112], ["Ga", 0.3333, 0.6667, 0.1112], ["Ga", 0.3333, 0.1667, 0.1112], ["Ga", 0.5, 0.5, 0.1112], ["Ga", 0.6667, 0.8333, 0.1112], ["Ga", 0.5, 0.0, 0.1112], ["Ga", 0.6667, 0.3333, 0.1112], ["Ga", 0.8333, 0.6667, 0.1112], ["Ga", 0.8333, 0.1667, 0.1112], ["N", 0.1667, 0.6667, 0.1249], ["N", 0.3333, 1.0, 0.1249], ["N", 0.1667, 0.1667, 0.1249], ["N", 0.3333, 0.5, 0.1249], ["N", 0.5, 0.8333, 0.1249], ["N", 0.5, 0.3333, 0.1249], ["N", 0.6667, 0.6667, 0.1249], ["N", 0.8333, 1.0, 0.1249], ["N", 0.6667, 0.1667, 0.1249], ["N", 0.8333, 0.5, 0.1249], ["N", 0.0, 0.8333, 0.1249], ["N", 1.0, 0.3333, 0.1249], ["Ga", 0.1667, 0.6667, 0.1668], ["Ga", 0.3333, 1.0, 0.1668], ["Ga", 0.1667, 0.1667, 0.1668], ["Ga", 0.3333, 0.5, 0.1668], ["Ga", 0.5, 0.8333, 0.1668], ["Ga", 0.5, 0.3333, 0.1668], ["Ga", 0.6667, 0.6667, 0.1668], ["Ga", 0.8333, 1.0, 0.1668], ["Ga", 0.6667, 0.1667, 0.1668], ["Ga", 0.8333, 0.5, 0.1668], ["Ga", 0.0, 0.8333, 0.1668], ["Ga", 1.0, 0.3333, 0.1668], ["N", 0.0, 0.5, 0.1805], ["N", 0.1667, 0.8333, 0.1805], ["N", 0.0, 0.0, 0.1805], ["N", 0.1667, 0.3333, 0.1805], ["N", 0.3333, 0.6667, 0.1805], ["N", 0.3333, 0.1667, 0.1805], ["N", 0.5, 0.5, 0.1805], ["N", 0.6667, 0.8333, 0.1805], ["N", 0.5, 0.0, 0.1805], ["N", 0.6667, 0.3333, 0.1805], ["N", 0.8333, 0.6667, 0.1805], ["N", 0.8333, 0.1667, 0.1805], ["Ga", 0.0, 0.5, 0.2224], ["Ga", 0.1667, 0.8333, 0.2224], ["Ga", 0.0, 0.0, 0.2224], ["Ga", 0.1667, 0.3333, 0.2224], ["Ga", 0.3333, 0.6667, 0.2224], ["Ga", 0.3333, 0.1667, 0.2224], ["Ga", 0.5, 0.5, 0.2224], ["Ga", 0.6667, 0.8333, 0.2224], ["Ga", 0.5, 0.0, 0.2224], ["Ga", 0.6667, 0.3333, 0.2224], ["Ga", 0.8333, 0.6667, 0.2224], ["Ga", 0.8333, 0.1667, 0.2224], ["N", 0.1667, 0.6667, 0.2361], ["N", 0.3333, 1.0, 0.2361], ["N", 0.1667, 0.1667, 0.2361], ["N", 0.3333, 0.5, 0.2361], ["N", 0.5, 0.8333, 0.2361], ["N", 0.5, 0.3333, 0.2361], ["N", 0.6667, 0.6667, 0.2361], ["N", 0.8333, 1.0, 0.2361], ["N", 0.6667, 0.1667, 0.2361], ["N", 0.8333, 0.5, 0.2361], ["N", 0.0, 0.8333, 0.2361], ["N", 1.0, 0.3333, 0.2361], ["H", 0.3333, 1.0, 0.2579], ["H", 0.1667, 0.1667, 0.2579], ["H", 0.3333, 0.5, 0.2579], ["H", 0.5, 0.8333, 0.2579], ["H", 0.6667, 0.6667, 0.2579], ["H", 0.6667, 0.1667, 0.2579], ["H", 0.8333, 0.5, 0.2579], ["H", 0.0, 0.8333, 0.2579], ["H", 1.0, 0.3333, 0.2579], ["O", 0.7883, 0.8501, 0.9259], ["O", 0.5547, 0.4739, 0.6628], ["B", 0.3332, 0.4473, 0.9484], ["O", 0.8706, 0.6758, 0.8746], ["B", 0.7659, 0.0171, 0.77], ["B", 0.6843, 0.4769, 0.6548], ["O", 0.5551, 0.7137, 0.9136], ["O", 0.7939, 0.2983, 0.6823], ["O", 0.8122, 0.2227, 0.9599], ["O", 0.1687, 0.7993, 0.9619], ["B", 0.1199, 0.573, 0.6622], ["B", 0.411, 0.6222, 0.9086], ["B", 0.091, 0.3707, 0.692], ["O", 0.4777, 0.4385, 0.7617], ["O", 0.6782, 0.4833, 0.9184], ["B", 0.517, 0.7069, 0.833], ["O", 0.4868, 0.295, 0.8642], ["B", 0.205, 0.7087, 0.9512], ["B", 0.3561, 0.1799, 0.862], ["B", 0.9381, 0.2597, 0.7692], ["O", 0.2493, 0.6766, 0.8441], ["B", 0.6474, 0.7811, 0.936], ["O", 0.4369, 0.1371, 0.8037], ["B", 0.7859, 0.4015, 0.6963], ["B", 0.2209, 0.9444, 0.8508], ["B", 0.8086, 0.1707, 0.8693], ["O", 0.6774, 0.1532, 0.8795], ["B", 0.8665, 0.2511, 0.666], ["O", 0.1782, 0.9832, 0.7245], ["O", 0.9669, 0.921, 0.9623], ["O", 0.2105, 0.9534, 0.821], ["O", 0.6717, 0.7274, 0.7812], ["B", 0.4759, 0.1031, 0.9479], ["B", 0.7163, 0.4993, 0.9456], ["O", 0.1221, 0.6256, 0.9272], ["O", 0.6821, 0.254, 0.8104], ["O", 0.238, 0.243, 0.7953], ["O", 0.9634, 0.925, 0.6415], ["B", 0.8312, 0.3581, 0.9513], ["O", 0.333, 0.0451, 0.8654], ["O", 0.7592, 0.4945, 0.682], ["O", 0.9687, 0.4716, 0.9641], ["O", 0.4418, 0.8318, 0.6729], ["B", 0.9832, 0.734, 0.8569], ["O", 0.3607, 0.6697, 0.8867], ["O", 0.2288, 0.438, 0.7755], ["B", 0.7036, 0.3864, 0.8019], ["B", 0.5913, 0.7664, 0.7643], ["B", 0.3102, 0.8171, 0.6761], ["O", 0.1922, 0.7165, 0.6628], ["La", 0.7786, 0.7638, 0.6779], ["La", 0.7527, 0.8099, 0.8732], ["O", 0.3104, 0.3372, 0.676], ["O", 0.619, 0.8014, 0.9623], ["B", 0.2582, 0.062, 0.7467], ["B", 0.4141, 0.3862, 0.6548], ["O", 0.3739, 0.665, 0.6361], ["B", 0.5588, 0.1334, 0.8093], ["O", 0.5736, 0.3031, 0.7419], ["B", 0.521, 0.2084, 0.6422], ["O", 0.8199, 0.1829, 0.641], ["O", 0.5484, 0.0068, 0.8146], ["O", 0.967, 0.6879, 0.8287], ["O", 0.8057, 0.4188, 0.7257], ["B", 0.7945, 0.7469, 0.7695], ["O", 0.8942, 0.8548, 0.8303], ["O", 0.7138, 0.3725, 0.9597], ["O", 0.8643, 0.9787, 0.7588], ["O", 0.509, 0.0169, 0.9621], ["O", 0.4021, 0.2186, 0.6423], ["B", 0.0755, 0.9128, 0.6518], ["O", 0.3331, 0.4968, 0.9205], ["O", 0.775, 0.6059, 0.6386], ["O", 0.3682, 0.4142, 0.6291], ["O", 0.8114, 0.7643, 0.7395], ["O", 0.4835, 0.6595, 0.7494], ["O", 0.8867, 0.0706, 0.9499], ["O", 0.0685, 0.8861, 0.6812], ["O", 0.7692, 0.6131, 0.9622], ["O", 0.5216, 0.0895, 0.6373], ["B", 0.4559, 0.5269, 0.7438], ["O", 0.2468, 0.9968, 0.7723], ["O", 0.1713, 0.3501, 0.7121], ["B", 0.2759, 0.642, 0.8178], ["O", 0.4026, 0.1617, 0.9586], ["O", 0.6227, 0.9017, 0.762], ["O", 0.7052, 0.0586, 0.9209], ["O", 0.8972, 0.3126, 0.8644], ["O", 0.7552, 0.4324, 0.775], ["O", 0.4033, 0.6454, 0.8143], ["O", 0.6509, 0.3417, 0.6393], ["B", 0.7157, 0.3862, 0.7477], ["La", 0.4336, 0.4019, 0.8236], ["B", 0.134, 0.4843, 0.78], ["O", 0.4586, 0.4881, 0.961], ["O", 0.7693, 0.0175, 0.8028], ["B", 0.8845, 0.9453, 0.9459], ["O", 0.0907, 0.3398, 0.836], ["O", 0.605, 0.8491, 0.8348], ["O", 0.6187, 0.8126, 0.6445], ["B", 0.1836, 0.9254, 0.6993], ["O", 0.1237, 0.4898, 0.8758], ["O", 0.029, 0.2124, 0.7784], ["B", 0.0074, 0.5119, 0.9352], ["O", 0.5486, 0.6262, 0.8494], ["O", 0.8325, 0.938, 0.7071], ["O", 0.033, 0.4989, 0.6406], ["O", 0.6708, 0.4571, 0.8208], ["La", 0.7219, 0.4136, 0.8769], ["O", 0.8068, 0.1628, 0.762], ["O", 0.1794, 0.9249, 0.6353], ["B", 0.4616, 0.3139, 0.7491], ["B", 0.244, 0.6104, 0.8698], ["B", 0.7974, 0.1147, 0.9423], ["B", 0.0419, 0.3806, 0.8576], ["B", 0.477, 0.7683, 0.6513], ["O", 0.3324, 0.2045, 0.7437], ["O", 0.8938, 0.7431, 0.7855], ["O", 0.1799, 0.6026, 0.7961], ["B", 0.629, 0.1107, 0.9073], ["O", 0.9978, 0.404, 0.7709], ["O", 0.8863, 0.4062, 0.922], ["O", 0.9859, 0.2624, 0.6783], ["O", 0.8407, 0.0703, 0.8649], ["O", 0.1338, 0.5087, 0.6863], ["B", 0.1718, 0.2982, 0.7812], ["O", 0.2045, 0.3607, 0.9599], ["O", 0.2519, 0.1999, 0.8515], ["La", 0.0278, 0.1068, 0.8258], ["O", 0.3002, 0.6769, 0.9615], ["O", 0.4198, 0.4788, 0.7164], ["O", 0.1117, 0.8423, 0.8659], ["B", 0.9151, 0.7602, 0.8144], ["B", 0.3015, 0.3876, 0.7019], ["B", 0.8402, 0.9032, 0.7341], ["O", 0.5321, 0.1355, 0.919], ["B", 0.2997, 0.0298, 0.7992], ["B", 0.6441, 0.963, 0.8164], ["O", 0.2968, 0.9111, 0.6932]]}, "definitions": "The barrier for holes is the channel's valence edge less the insulator's, and that for electrons is the insulator's conduction edge less the channel's. By our own rule, the glass's valence edge passes over one filled level for every 20 anions, which in oxides usually puts it 0.2 to 0.7 eV under the highest, and with nitrogen can put it further. Its conduction edge passes over up to as many empty levels that are spread over fewer than ten atoms.", "run_times": ["r²SCAN and HSE06 on the channel's crystal (4 atoms): 11 s on 16 vCPUs (Intel Xeon).", "melt, quench and vibrations of the glass with PET-MAD, 6 runs (125 atoms): 1,026 to 1,188 s each on 4 vCPUs (Intel Xeon).", "r²SCAN relaxation of the glass in the DFT code, 6 runs (125 atoms): 302 to 1,343 s each on 16 vCPUs (AMD EPYC, Intel Xeon).", "levels of the glass in the DFT code, once with HSE06 and twice with dielectric-dependent PBE0, 6 runs (125 atoms): 295 to 780 s each on 16 vCPUs (Intel Xeon).", "melt and quench of the insulator on the channel with PET-MAD, 10 runs (307 atoms): 1,076 to 1,894 s each on 16 vCPUs (AMD EPYC, Intel Xeon).", "r²SCAN relaxation of the stack in the DFT code, 10 runs (397 atoms): 549 to 1,030 s each on 16 vCPUs (Intel Xeon)."]}